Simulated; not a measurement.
{"formula": "Cs2Ac2ZrSe6", "space_group": "C2/m", "property": "point defect", "of": {"defect": "F on Se's site", "site": ["Se", "8j", 0.2149, 0.149, 0.6884]}, "method": {"name": "r²SCAN+rVV10 supercell at one k-point, searched from several starting structures in PBEsol, corrected for its size, and set against HSE06's band edges", "program": "VASP 6.6.1, with our DFT code for the band edges and the permittivity, and pydefect 0.10.1 for the correction", "known_error": "Twenty donors' levels were 0.15 eV from measured ones on average, but the seven deeper than 0.1 eV were 0.4 off and the worst 1.4; formation energies were 0.5 eV off for Schottky and Frenkel pairs, nearly all in halides, and a like calculation of neutral oxygen vacancies was 0.8 eV off."}, "notes": ["Charges from +1 to −1 were calculated, in a supercell of 55 atoms whose images lie 12.9 Å apart. There, at one mean-value k-point, away from Γ, VASP relaxed eleven defect structures with PBEsol, and then, with r²SCAN+rVV10, the best at each charge that the defect held. A relaxation stops, often at its first step in the second functional, once it is predicted to gain under 4 meV more in the first or 8 meV in the second, and that gain is counted. One that runs out of steps may have up to 50 meV left. The size correction (after Kumagai and Oba) uses a static permittivity of 6.8 to 16.9 by axis. Of two sites it is on the one that is lowest at a charge of +1, by 0.26 eV in PBEsol. Its other charges were started only there, and on another site its levels may differ.", "The remaining notes are on the crystal's structure and ground state.", "The gap in r²SCAN+rVV10 is typically 20 to 30% too narrow, by our tests.", "With spin–orbit coupling a gap in r²SCAN+rVV10 is usually too narrow, so it needn't be nearer the real one than the gap without."], "caution": "Some of these results are doubtful; see the notes after them.", "structure": {"cell": {"a": 7.598, "b": 12.943, "c": 8.81, "beta": 107.26}, "sites": [["Cs", "4g", 0, 0.174, 0], ["Ac", "4h", 0, 0.334, 0.5], ["Zr", "2c", 0, 0, 0.5], ["Se", "4i", 0.2288, 0, 0.3124], ["Se", "8j", 0.2149, 0.149, 0.6884]], "relaxed_in": "r²SCAN+rVV10", "starting_structure": "a calculated one from the Alexandria database"}, "values": {"host_band_gap_eV": 2.68, "stable_charges": [1, 0], "further_charges_may_be_stable": true, "transition_levels": [{"charges": "+1/0", "above_valence_band_eV": 2.32, "below_conduction_band_eV": 0.37, "kind": "electron localised at the defect"}], "formation_energy_with_fermi_level_at_valence_band_top_eV": {"+1": -0.68, "0": 1.63}, "formation_energy_with_fermi_level_in_mid_gap_eV": 0.66, "growth_for_these_energies": {"favours_the_defect": "most", "chemical_potentials_from_elements_at_0_K_eV": {"F": -5.23, "Se": -1.7}, "in_equilibrium_with": ["the phases into which the crystal would decompose, in its place", "solid CsAcSe₂ from Alexandria", "solid Ac₂ZrSe₅ (structure by analogy)", "solid Cs₂ZrSe₃ from the Materials Project", "solid AcSeF (structure by analogy)", "solid CsZr₂Se₄ from our own calculations"]}, "unpaired_electrons": {"+1": 0, "0": 1}, "capture_of_a_carrier": {"charge_before": 0, "captures": "hole", "zero_phonon_line_eV": 2.32, "relaxation_energy_eV": 0.47, "mean_phonon_energy_meV": 20, "huang_rhys_factor": 23.7, "classical_barrier_to_nonradiative_capture_eV": 1.78, "emission_peak_if_radiative_eV": 1.84, "emission_width_at_300_K_eV": 0.38}}, "ground_state": {"method": "r²SCAN+rVV10", "program": "our DFT code", "energy_above_hull_meV_per_atom": 68, "magnetic_order": "none"}, "notes_on_the_results": {"notes": ["Aligned by the mean electrostatic potential, HSE06's valence-band top lies 0.27 eV below r²SCAN+rVV10's, and its conduction-band bottom 0.23 eV above r²SCAN+rVV10's, whose gap is 2.18 eV with the supercell's settings. These values leave out spin–orbit coupling, which narrows the ground state's gap by 0.14 eV. Unless it is said below, a deep level stays put while those edges move, so its depth changes by that edge's shift.", "At the level (+1/0) the electron is localised on a single Zr (one with 5 Se neighbours). Its energy is taken from the orbital that it fills, in the distorted cell with that orbital empty, since r²SCAN would spread it out, and moves with the conduction-band bottom from r²SCAN to HSE06. It isn't known whether the defect can turn negative, since no starting structure put a second electron into the first one's distortion.", "At a charge of +1, it has 2 Ac at 2.46 Å and 1 Cs at 3.46 Å, where Se had 1 Zr at 2.74 Å, 2 Ac at 3.10 Å and 2 Cs at 3.60 to 3.73 Å (of which 1 Cs is now 4.27 Å away and 1 Zr is now 3.85 Å away), and lies 1.0 Å off the site. At a charge of 0 the defect has the localised electron. 71% of its orbital is on one Zr, with 7% on one Ac nearby. The Zr's 5 bonds to Se, of 2.53 to 2.69 Å, lengthen by between 0.02 and 0.10 Å.", "These energies put the crystal 68 meV per atom above its competing phases of other formulas, so it is taken as level with them, which narrows the chemical potentials' range or fixes them.", "At a charge of 0 the defect can capture a hole from the valence-band top, which frees 2.32 eV. The atoms then move, by 3.8 amu^½ Å in mass-weighted distance, and give 0.47 eV to phonons, so the emission peaks at 1.84 eV. Of that relaxation, 0.19 eV is the correction for the cell's size, mostly for the ions' polarisation beyond it. The motion and its forces are only those within the cell. By the forces that set off that motion, the phonons' mean energy is 20 meV, and so the Huang–Rhys factor is 24. That makes the band 0.23 eV wide at half its height in the cold, and 0.38 eV at 300 K. The two states' parabolas cross 1.8 eV up, which is the classical barrier to capture without light. Any error in HSE06's gap passes into these energies. Stiff modes rule the phonons' mean energy, so the Huang–Rhys factor is a lower bound. The hole is taken from its band's edge, though by this method it first traps itself in this crystal, by 0.20 eV, which would lower the zero-phonon line by as much. In our tests in GaN, this method's emission peaks were 0.15 to 0.9 eV too low.", "At a charge of −1 the extra electrons spread widely from each of the search's usual starting structures that settled in PBEsol, whose conduction band lies too low. So four distorted starting structures were relaxed again at a k-point where that band lies 0.07 eV higher. None gave a settled structure with those electrons localised in the gap. A DX centre isn't ruled out.", "F₂ is taken as no richer than at 1000 K and 1 bar, and all else is at 0 K. With the Fermi level less than 0.68 eV above the valence-band top its energy is below zero, so it would form until it had pushed the Fermi level back. No growth is in equilibrium with so unstable a crystal. Its own atoms' chemical potentials are on average 0.07 eV higher than those that are used, and one element's may be many times that, which would shift the formation energies, but not the levels.", "Only the nearest neighbours are listed, so longer bonds may be left out. HSE06 often makes so wide a gap too narrow, by a few tenths of an eV or, in the widest, by over 2 eV, so levels may lie further from one edge or both than is given, and one just inside the true gap may be missed. The edges' error also passes into the formation energies of charged states, and of those with a shallow or localised carrier."]}, "run_times": {"this_property": ["Our DFT code, r²SCAN single point, 2 runs (11 atoms): 26 s (3×3×3 k-mesh) and 26 s (100 k-points) on 4 vCPUs.", "Our DFT code, r²SCAN single point with band energies (11 atoms, 3×3×3 k-mesh, bands at 77 k-points): 9 s on 16 vCPUs (AMD EPYC).", "Our DFT code, r²SCAN single point with band energies, 2 runs (11 atoms): 16 s (3×3×3 k-mesh, bands at 10 k-points) and 47 s (48 k-points, bands at 4 k-points) on 4 vCPUs.", "Our DFT code, HSE06 single point with band energies (11 atoms, 3×3×3 k-mesh, bands at 3 k-points): 99 s on 32 vCPUs (AMD EPYC).", "Our DFT code, r²SCAN DFPT Γ-point phonons, permittivity and Born charges with their ground state (11 atoms, 45 k-points, 144-point k-mesh for the field's response in a reduced basis): 19 min on 16 vCPUs (Intel Xeon).", "pydefect, finite-size charge corrections, 17 runs: 2 to 5 s each on 4 vCPUs, summing to 48 s.", "Its runs, timed or not, include those on the perfect crystal, and any on an element, but not those behind its hull of competing phases."]}}